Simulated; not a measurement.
{"formula": "Cu2ZnSiTeS3", "space_group": "Cm", "property": "point defect", "of": {"defect": "F on S's site", "site": ["S", "2a", 0.8618, 0, 0.7052]}, "method": {"name": "HSE06 supercell at one k-point, with the atoms held where r²SCAN left them after a search in PBEsol, and corrected for its size", "program": "VASP 6.6.1, with our DFT code for the band gap and the permittivities, and pydefect 0.10.1 for the correction"}, "notes": ["Charges from +1 to −1 were calculated, in a supercell of 48 atoms whose images lie 10.1 Å apart. There, at one mean-value k-point, away from Γ, VASP relaxed twelve defect structures with PBEsol, and then, with r²SCAN, the best at each charge that the defect held. A relaxation stops, often at its first step in the second functional, once it is predicted to gain under 4 meV more in the first or 8 meV in the second, and that gain is counted. One that runs out of steps may have up to 50 meV left. The size correction (after Kumagai and Oba) uses a static permittivity of 9.5 to 10.7 by axis. Of two sites it is on the one that is lowest at a charge of +1, by 0.09 eV in PBEsol. Its other charges were started only there, and on another site its levels may differ.", "Only the nearest neighbours are listed, so longer bonds may be left out.", "The remaining notes are on the crystal's structure and ground state.", "r²SCAN puts Cu's and Ag's filled d levels too high, so such a compound's gap is typically 0.6 to 1.1 eV too narrow, and can close."], "values": {"host_band_gap_eV": 1.85, "stable_charges": [1, -1], "transition_levels": [{"charges": "+1/-1", "above_valence_band_eV": 1.21, "below_conduction_band_eV": 0.64}]}, "structure": {"cell": {"a": 7.723, "b": 7.565, "c": 6.612, "beta": 124.77}, "sites": [["Cu", "4b", 0, 0.2187, 0], ["Zn", "2a", 0.4912, 0, 0.46], ["Si", "2a", 0.9632, 0, 0.4617], ["Te", "2a", 0.3554, 0, 0.7403], ["S", "2a", 0.8618, 0, 0.7052], ["S", "4b", 0.3581, 0.2681, 0.2246]], "relaxed_in": "r²SCAN", "starting_structure": "a calculated one from the Open Quantum Materials Database"}, "ground_state": {"method": "r²SCAN", "program": "our DFT code", "energy_above_hull_meV_per_atom": 50, "magnetic_order": "none"}, "notes_on_the_results": {"notes": ["VASP then ran HSE06 on two of the defect's structures and on the perfect cell, with the atoms held. Those are the states that were stable in r²SCAN or might become so, and the hybrid hasn't tested any other charge. The valence-band top is the perfect cell's highest level, moved by r²SCAN's step from its k-point to the true top, and the gap of 1.8 eV is HSE06's by our DFT code. These values leave out spin–orbit coupling, which hardly changes the ground state's gap.", "As the Fermi level rises through the gap, the defect's charge goes from +1 to −1. (+1/−1) lies 1.21 eV above the valence-band top and 0.64 eV below the conduction-band bottom. It takes more than one electron at once (negative U), and there the charge 0 lies 0.61 eV higher by a hydrogen-like estimate.", "Counting from the valence-band top, the study from r²SCAN's energies, in the same gap, has (+1/−1) at 1.14 eV.", "At a charge of +1, it has 1 Si at 1.62 Å, where S had 1 Si at 2.16 Å, 2 Cu at 2.30 Å and 1 Zn at 2.35 Å (of which 2 Cu are now 3.54 Å away and 1 Zn is now 2.89 Å away), and lies 0.8 Å off the site. At a charge of −1, it has 1 Zn at 2.07 Å and 2 Cu at 2.14 Å, where S had 1 Si at 2.16 Å, 2 Cu at 2.30 Å and 1 Zn at 2.35 Å (of which 1 Si is now 3.04 Å away), and lies 1.0 Å off the site, and one Zn atom has moved 0.8 Å towards the defect's site."], "on_the_method": {"known_error": "Twenty donors' levels were 0.13 eV from measured ones on average, but the eight deeper than 0.1 eV were 0.3 off and the worst 1.2."}}, "run_times": {"this_property": ["Our DFT code, r²SCAN single point (8 atoms, 60 k-points): 8 s on 4 vCPUs (AMD EPYC).", "Our DFT code, HSE06 single point with band energies (8 atoms, 100 k-points, bands at 3 k-points): 75 s on 16 vCPUs (AMD EPYC).", "Our DFT code, r²SCAN single point with band energies (8 atoms, 128 k-points, bands at 4 k-points): 14 s on 4 vCPUs (AMD EPYC).", "Our DFT code, r²SCAN DFPT Γ-point phonons, permittivity and Born charges with their ground state (8 atoms, 128 k-points, further k-points of its own for the field's response): 55 s on 16 vCPUs (AMD EPYC).", "pydefect, finite-size charge corrections, 14 runs: 2 to 3 s each on 4 vCPUs, summing to 30 s.", "Its runs, timed or not, include those on the perfect crystal, and the semilocal search for the defect's structures."]}}